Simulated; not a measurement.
{"formula": "CsSrTiF6", "space_group": "Imma", "property": "effective masses", "method": {"name": "r²SCAN+U without spin–orbit coupling or phonons, as the bare bands' conductivity masses, averaged over each edge's carriers at 300 K", "program": "The DFT code and BoltzTraP2 26.3.1"}, "notes": ["A carrier's mass is the harmonic mean over directions.", "The distance to the next band is the least at one k-point, among the states within 0.1 eV of the edge.", "A density-of-states mass is that of one band with both spins which would hold as many carriers.", "The moments are held in their order, which a real crystal may have lost at 300 K. Another order, even of nearly the same energy, can halve or double a heavy mass.", "Values are capped at 50 mₑ. A heavier mass is only rough, and the interpolation's noise can make it far too light.", "These masses can depend strongly on the U, and with the same U two codes differed by a quarter in one of our tests. Real carriers in such a crystal may hop as small polarons, which are left out.", "Coordinates of k are in the reciprocal axes of the conventional cell.", "The remaining notes are on the crystal's structure and ground state.", "In our tests on five chlorides and bromides, the gap in r²SCAN with a U was up to 1.5 eV too narrow. We have tested no fluoride, whose gap may be several eV too narrow.", "r²SCAN+U can choose the wrong magnetic order, or give one to a crystal that really has none.", "A U can give moments to a compound with one d electron that really has none, as it does the metal SrVO₃, and VO₂, whose ions really pair."], "caution": "Some of these results are doubtful; see the notes after them.", "values": {"electron_mass_mₑ": 10, "electron_masses_by_direction_mₑ": {"along a": 3.4, "along b": "over 50", "along c": "over 50"}, "electron_density_of_states_mass_mₑ": 11, "effective_density_of_conduction_states_at_300_K_per_cm3": 9e+20, "conduction_bottom_at": "Γ", "distance_to_the_next_conduction_band_of_its_spin_eV": 0.12, "distance_to_the_conduction_bottom_of_the_other_spin_eV": 0.61, "hole_mass_mₑ": 39, "hole_masses_by_direction_mₑ": {"along a": 26, "along c": 42, "along b": "over 50"}, "hole_density_of_states_mass_mₑ": 14, "effective_density_of_valence_states_at_300_K_per_cm3": 1.3e+21, "valence_top_at": "zone-boundary point k = (0, 0, 1)", "distance_to_the_next_valence_band_of_its_spin_eV": 0.0, "distance_to_the_valence_top_of_the_other_spin_eV": "over 3"}, "structure": {"cell": {"a": 7.641, "b": 8.117, "c": 10.451}, "sites": [["Cs", "4e", 0, 0.25, 0.5996], ["Sr", "4a", 0, 0, 0], ["Ti", "4c", 0.25, 0.25, 0.25], ["F", "4e", 0, 0.25, 0.1837], ["F", "4e", 0, 0.25, 0.8855], ["F", "16j", 0.2244, 0.0762, 0.3776]], "relaxed_in": "r²SCAN+U (U = 1.4 eV on Ti)", "starting_structure": "a calculated one from the Alexandria database"}, "ground_state": {"method": "r²SCAN+U", "program": "dft", "energy_above_hull_meV_per_atom": 41, "magnetic_order": "ferromagnetic", "kind_of_order_is_decided_in_this_method": false}, "notes_on_the_results": {"notes": ["The conduction band comes within 0.02 eV of its bottom at the zone-boundary point k = (0, 0, 1) too.", "Electrons, whose edge lies at Γ: 3.36 mₑ along a, 3400 along b and 10000 along c, with a harmonic mean of 10.1. Their band comes within 0.02 eV of that edge at the zone-boundary point k = (0, 0, 1), where the gap counts as direct. Their density-of-states mass, that of one band with both spins which would hold as many carriers as all their valleys do, is 10.8 mₑ. At the edge's own wavevector, the next band of its spin lies 0.22 eV higher. Among the states within 0.1 eV of the edge, that vertical distance falls to about 0.12 eV. The other spin's edge lies about 0.61 eV higher.", "Holes, whose edge lies at the zone-boundary point k = (0, 0, 1): 26.1 mₑ along a, 42.2 along c and 66 along b, with a harmonic mean of 38.9. Their density-of-states mass, that of one band with both spins which would hold as many carriers as all their valleys do, is 13.6 mₑ. At the edge's own wavevector, the next band of its spin lies 0.10 eV lower. Among the states within 0.1 eV of the edge, that vertical distance falls to zero. The other spin's edge lies about 3.89 eV lower.", "The remaining notes are on the crystal's structure and ground state.", "The crystal's relaxation moved far from the starting structure.", "The magnetic order is undecided, since the lowest states are too close to rank with confidence."], "on_the_method": {"known_error": "We have no test on magnets or on bands as narrow as its electrons' and holes', whose masses depend strongly on the functional and the U, and whose real carriers often hop as small polarons."}}, "run_times": {"this_property": ["r²SCAN+U single point with band energies, 6 runs (18 atoms, 128 k-points, spin-polarised): from 24 s (bands at 1 k-point) to 75 s (bands at 320 k-points) on 16 vCPUs, summing to 5.1 min.", "BoltzTraP2, band interpolation and Boltzmann transport (18 atoms, 6 bands, 403 irreducible k-points): 6 s on 4 vCPUs (AMD EPYC).", "Together these used 82 vCPU-minutes."]}}